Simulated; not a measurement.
{"formula": "Sr2Pt5Cu5", "space_group": "Pmmm", "property": "plasma frequency and Fermi velocity", "method": {"name": "r²SCAN", "program": "The DFT code and BoltzTraP2 26.3.1", "known_error": "In our tests on 28 metals, its plasma frequencies missed the measured ones by 13% in the median and were mostly too high, most of all in the magnets Fe and FeSn, at 1.7 and 2.6 times the measured."}, "notes": ["BoltzTraP2 interpolated the bands from 1143 irreducible k-points. The sums over the Fermi surface are at 300 K, without spin–orbit coupling. The plasma frequency is Drude's, unscreened. All electrons are taken to have one mean free path λ, which isn't calculated. Correlations that make electrons heavier are left out."], "values": {"plasma_frequency_eV": 3.92, "rms_fermi_velocity_1e5_m_per_s": 5.66, "resistivity_times_mean_free_path_1e-16_ohm_m2": 19.1, "lowest_plasma_frequency_eV": 3.62, "highest_plasma_frequency_eV": 4.38, "resistivity_times_mean_free_path_along_best_axis_1e-16_ohm_m2": 17.2, "resistivity_times_mean_free_path_along_worst_axis_1e-16_ohm_m2": 20.2}, "structure": {"cell": {"a": 4.079, "b": 5.48, "c": 9.139}, "sites": [["Sr", "1a", 0, 0, 0], ["Sr", "1g", 0, 0.5, 0.5], ["Pt", "1d", 0.5, 0, 0.5], ["Pt", "4v", 0.5, 0.2523, 0.2432], ["Cu", "1f", 0.5, 0.5, 0], ["Cu", "2q", 0, 0, 0.331], ["Cu", "2r", 0, 0.5, 0.158]], "relaxed_in": "r²SCAN", "starting_structure": "a calculated one from the Alexandria database"}, "ground_state": {"method": "r²SCAN", "program": "dft", "energy_above_hull_meV_per_atom": 0, "magnetic_order": "none"}, "notes_on_the_results": {"notes": ["The plasma frequency is 4.38 eV along a, 3.73 along b and 3.62 along c, with a root mean square of 3.92. On their own k-mesh, these sums have 0.31 states per eV and atom at the Fermi level.", "The resistivity times λ is 17.2 × 10⁻¹⁶ Ω m² along a, 20.1 along c and 20.2 along b, with a harmonic mean of 19.1."]}, "run_times": {"this_property": ["r²SCAN single point with band energies, 8 runs (12 atoms, 210 k-points): from 14 s (bands at 75 k-points) to 49 s (bands at 320 k-points) on 16 vCPUs, summing to 5.1 min.", "BoltzTraP2, band interpolation and Boltzmann transport, 4 runs (12 atoms, 8 bands): from 5 s (75 irreducible k-points) to 13 s (1,143 irreducible k-points) on 4 vCPUs (AMD EPYC), summing to 32 s.", "Together these used 84 vCPU-minutes."]}}